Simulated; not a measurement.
{"formula": "Ta2Ru6B", "space_group": "Fm-3m", "property": "optical response and colour of a metal", "method": {"name": "r²SCAN", "program": "dft", "known_error": "In our tests on 21 metals, its reflectance near 633 nm missed the measured one by 4 percentage points in the median, but by 19 to 28 in copper, TiN and AuAl₂, and in an earlier test by 38 in VN."}, "notes": ["The spectrum is that of independent particles, without local fields or spin–orbit coupling. The free electrons' damping isn't calculated, but taken as 0.1 eV. The transitions between bands are smeared by 0.1 eV, and their lifetimes, which would smooth peaks and dips, are left out.", "A reflectance is a flat surface's at normal incidence, and the colour is that of its mirror reflection in daylight. They and ε are means over polarisations. The film is free-standing and has that mean ε, and the sunlight is AM1.5G. The sphere is far smaller than the wavelength, and a value for a range is a mean over photon energy. The dip is the lowest clear local minimum from 390 to 750 nm, and its place is only rough.", "The lowest plasmon is taken as the first energy at which ε₁ rises through zero with an ε₂ under 2, or under 5 if that zero is sharp. The strongest peak of energy loss can lie far higher. Over 8 eV ε₁ often grazes zero, so the plasmon can be many eV wide, and another zero could have counted. Its energy hasn't been tested against measurement."], "values": {"unscreened_plasma_energy_of_free_electrons_eV": 4.87, "lowest_plasmon_eV": 12.64, "interband_onset_eV": null, "reflectance_percent": {"450 nm": 64, "550 nm": 58, "633 nm": 52, "650 nm": 51}, "permittivity_at_633_nm": {"ε1": 21, "ε2": 23}, "dip_in_reflectance": {"wavelength_nm": 700, "reflectance_percent": 50}, "interband_ε2": {"0.5 eV": 95, "0.75 eV": 41, "1 eV": 25, "1.25 eV": 23, "1.5 eV": 22, "2 eV": 24, "3 eV": 32, "5 eV": 14}, "colour_CIELAB": {"L*": 81, "a*": -3, "b*": -5, "C*": 6}, "sunlight_absorbed_by_an_opaque_piece_percent": 41, "daylight_through_a_10_nm_film_percent": 11, "absorption_of_a_small_sphere_in_water_um2_per_um3": {"400 to 700 nm": 6.0, "700 to 1350 nm": 4.7}, "mean_interband_ε2_from_800_to_2500_nm": 36}, "structure": {"cell": {"a": 7.897}, "sites": [["Ta", "8c", 0.25, 0.25, 0.25], ["Ru", "24e", 0.2595, 0, 0], ["B", "4a", 0, 0, 0]], "relaxed_in": "r²SCAN", "starting_structure": "a calculated one from the Open Quantum Materials Database"}, "ground_state": {"method": "r²SCAN", "program": "dft", "energy_above_hull_meV_per_atom": 13, "magnetic_order": "none"}, "notes_on_the_results": {"notes": ["The mean ε₁ first rises through zero at 1.15 eV, but with an ε₂ of 26 that is too damped to count as a plasmon. The lowest zero that is sharp, or has little loss, is the plasmon at 12.64 eV.", "Up to 8 eV, the mean ε₂ of the transitions between bands has a local peak of 43 at 2.5 eV. It is already over 1 at 0.3 eV, the lowest energy that is looked at, so no onset is given. A clear window, in which it stays under 1 just above the plasmon, is looked for only where the plasmon lies under 5 eV.", "Between 0.5 and 5 eV, a small sphere of it in water absorbs with its most prominent peak at 1.52 eV, where its cross-section for each volume is 5.2 μm² per μm³ and ε is 10 + 23i. By 5 eV that cross-section has risen further, to 34. The sphere's plasmon needs ε₁ near −3.5 and a small ε₂."]}, "run_times": {"this_property": ["r²SCAN single point with independent-particle optics (9 atoms, 8×8×8 k-mesh, 79 empty bands, k·p interpolation between the k-points): 6.9 min on 4 vCPUs (AMD EPYC)."]}}